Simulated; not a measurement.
{"formula": "LaHg2", "space_group": "P6/mmm", "property": "phonon-limited electrical resistivity", "method": {"name": "An attempt at harmonic phonons and their coupling to the electrons by linear response in r²SCAN, without spin–orbit coupling", "program": "dft", "known_error": "In our tests, several metals that have been made had an imaginary phonon in PBEsol, and of the 48 that didn't, three had one in r²SCAN."}, "notes": ["The run wasn't on the structure given, but on the one to which it relaxes again in r²SCAN without moments.", "The remaining notes are on the crystal's structure and ground state.", "A measured crystal that otherwise matches it is reported with a distortion to a lower symmetry, which the calculated one lacks."], "caution": "The crystal's structure or ground state is in some doubt; see the notes after the results.", "structure": {"cell": {"a": 5.021, "c": 3.645}, "sites": [["La", "1a", 0, 0, 0], ["Hg", "2d", "1/3", "2/3", 0.5]], "relaxed_in": "r²SCAN", "starting_structure": "a measured one from the Crystallography Open Database"}, "values": {"resistivity_300K_microohm_cm": null}, "ground_state": {"method": "r²SCAN", "program": "dft", "energy_above_hull_meV_per_atom": 0, "magnetic_order": "ferromagnetic"}, "notes_on_the_results": {"notes": ["No value is given. The ground state has moments, which a run in PBEsol didn't keep, and this calculation is of the crystal without them.", "In r²SCAN it has an imaginary harmonic phonon, of 2.9i meV at q = (0, 0, 0.33) in the reciprocal axes of the cell that is given. The crystal may distort, or be held by its atoms' own motion, or the functional may be wrong. A mode this small can also come from too few k-points. In that phonon, Hg has 100% of the atoms' mean square displacement. That displacement is 100% along c. Of the mean square motion between Hg and its nearest neighbours (Hg), nearly all is across the bonds. There were 3 runs, in which the phonons' mesh, the k-points and the Fermi surface's mesh stood for supercells of the following widths. At 15, 29 and 88 Å, some phonons came out imaginary between the calculated wavevectors. At 18, 37 and 110 Å, the same happened. At 22, 44 and 132 Å, a calculated phonon was imaginary, at 2.9i meV.", "The remaining notes are on the crystal's structure and ground state.", "The crystal's relaxation began in space group P-3m1 with 3 atoms in the primitive cell, and ended within 0.03 Å of the higher symmetry of space group P6/mmm.", "DFT often gives a metal weak moments that the real one lacks, so this one's may not be real."]}, "run_times": {"this_property": ["r²SCAN single point (3 atoms, 175 k-points): 3 s on 4 vCPUs (AMD EPYC 9R45).", "r²SCAN relaxation, 2 runs (3 atoms): 5 s (640 k-points, 5 steps) and 10 s (3,042 k-points, 3 steps) on 4 vCPUs.", "r²SCAN DFPT electron–phonon coupling with its ground state, Boltzmann resistivity and Eliashberg equations, completed despite an imaginary phonon (3 atoms, 288 k-points, 36-point q-mesh, 7,776-point fine k- and q-mesh): 3.7 min on 16 vCPUs (Intel Xeon).", "r²SCAN DFPT electron–phonon coupling with its ground state, Boltzmann resistivity and Eliashberg equations, completed despite an imaginary phonon (3 atoms, 640 k-points, 80-point q-mesh, 17,280-point fine k- and q-mesh): 3.3 min on 60 vCPUs (Intel Xeon).", "r²SCAN DFPT electron–phonon coupling with its ground state, Boltzmann resistivity and Eliashberg equations, stopped early after an imaginary phonon (3 atoms, 1,200 k-points, 150-point q-mesh): 2.3 min on 60 vCPUs (Intel Xeon).", "Together these used 6.5 vCPU-hours."]}}